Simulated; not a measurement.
{"formula": "Sr3Cu2RhO9", "space_group": "P-3m1", "property": "electric field gradients and quadrupole couplings", "method": {"name": "r²SCAN", "program": "dft", "known_error": "In our tests on 74 crystals, none a known magnet or with a U, 83 quadrupole couplings lay typically 10% from the measured ones, but small ones can be far off, and in four salts with nearly degenerate d orbitals Fe's Mössbauer splittings were mostly 1.6 to 3 times too large."}, "notes": ["The gradients are for atoms at rest. Vzz is the tensor's principal value of largest size. A coupling is the size of eQVzz/h, for the isotope's tabulated quadrupole moment Q (Stone, IAEA, INDC(NDS)-0833, 2021). A site's number counts its element's sites in the structure's order.", "The gradients are those of the magnetic state, whose order, uneven filling of the orbitals or slight distortion can give a site a gradient or an asymmetry that the structure's symmetry forbids. Where it makes a site's atoms differ, the largest is given. An NQR line leaves out the hyperfine field of that order, which would split it.", "The remaining notes are on the crystal's structure and ground state.", "r²SCAN can choose the wrong magnetic order, or give one to a crystal that really has none."], "caution": "The crystal's structure or ground state is in some doubt; see the notes after the results.", "structure": {"cell": {"a": 5.476, "c": 6.751}, "sites": [["Sr", "1a", 0, 0, 0], ["Sr", "2d", "1/3", "2/3", 0.3238], ["Cu", "2d", "1/3", "2/3", 0.8426], ["Rh", "1b", 0, 0, 0.5], ["O", "3e", 0.5, 0, 0], ["O", "6i", 0.1655, 0.8345, 0.6636]], "relaxed_in": "r²SCAN", "starting_structure": "a calculated one from the Alexandria database"}, "values": {"sites": {"Sr1": {"Vzz_1e21_V_per_m2": 3.37, "asymmetry": 0.0, "isotope": "87Sr", "quadrupole_coupling_size_MHz": 24.9, "highest_NQR_line_MHz": 4.14}, "Sr2": {"Vzz_1e21_V_per_m2": -1.14, "asymmetry": 0.0, "isotope": "87Sr", "quadrupole_coupling_size_MHz": 8.4, "highest_NQR_line_MHz": 1.4}, "Cu": {"Vzz_1e21_V_per_m2": -1.16, "asymmetry": 0.0, "Vzz_axis": "along c", "isotope": "63Cu", "quadrupole_coupling_size_MHz": 6.15, "highest_NQR_line_MHz": 3.08}, "Rh": {"Vzz_1e21_V_per_m2": -0.137, "asymmetry": 0.0}, "O1": {"Vzz_1e21_V_per_m2": 19.7, "asymmetry": 0.01, "isotope": "17O", "quadrupole_coupling_size_MHz": 12.2, "highest_NQR_line_MHz": 3.67}, "O2": {"Vzz_1e21_V_per_m2": 12.0, "asymmetry": 0.02, "isotope": "17O", "quadrupole_coupling_size_MHz": 7.44, "highest_NQR_line_MHz": 2.23}}}, "ground_state": {"method": "r²SCAN", "program": "dft", "energy_above_hull_meV_per_atom": 48, "magnetic_order": "antiferromagnetic"}, "notes_on_the_results": {"notes": ["By Löwdin's projections, Cu's d orbitals hold 9.06 electrons, and dxy + dx²−y² − (dxz + dyz)/2 − dz² is −0.02, with z along the axis of Vzz. These counts move charge from anions to cations, so they compare only between sites with like neighbours, and to about 0.03 electron. A positive imbalance makes Vzz more positive, but uneven p orbitals, which aren't counted, often outweigh it.", "The remaining notes are on the crystal's structure and ground state.", "Without a U, the gap in r²SCAN of a compound with moments on an open d shell can be several times too narrow.", "The ground state leaves out spin–orbit coupling, which is strong on Rh, and can change or remove the moments, and with them the order and any gap."]}, "run_times": {"this_property": ["r²SCAN single point with electric field gradients (30 atoms, 243 k-points, spin-polarised): 25 s on 16 vCPUs (AMD EPYC).", "r²SCAN single point (30 atoms, 243 k-points, spin-polarised): 19 s on 16 vCPUs (AMD EPYC).", "Together these used 12 vCPU-minutes."]}}